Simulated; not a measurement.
{"formula": "KGaAl2Br8", "space_group": "R-3", "property": "band gap", "method": {"name": "HSE06, without phonons or spin–orbit coupling, but for the values that name the coupling", "program": "dft"}, "notes": ["HSE06's band edges were sought on its k-mesh, at points where the ground state's bands lie at or near their edges, and where its own levels pointed to a narrower gap. So a place that symmetry doesn't fix is usually taken from those bands, and is only rough.", "Coordinates of k are in the reciprocal axes of the conventional cell."], "values": {"band_gap_eV": 4.62, "gap_type": "indirect", "valence_top_at": "near k = (0.13, 0.13, 0.02)", "conduction_bottom_at": "zone-boundary point k = (0, 0, 1.5)", "least_direct_gap_eV": 4.78, "least_direct_gap_at": "zone-boundary point k = (0, 0, 1.5)", "band_gap_with_spin_orbit_eV": 4.6}, "structure": {"cell": {"a": 6.852, "c": 28.527}, "sites": [["K", "3a", 0, 0, 0], ["Ga", "3b", 0, 0, 0.5], ["Al", "6c", 0, 0, 0.2557], ["Br", "6c", 0, 0, 0.3362], ["Br", "18f", -0.0058, 0.3716, 0.4373]], "relaxed_in": "r²SCAN+rVV10", "starting_structure": "a calculated one from the Alexandria database"}, "ground_state": {"method": "r²SCAN+rVV10", "program": "dft", "energy_above_hull_meV_per_atom": 23, "band_gap_eV": 4.1, "magnetic_order": "none"}, "notes_on_the_results": {"notes": ["The gap with spin–orbit coupling is HSE06's, less the 0.02 eV that the coupling takes from the gap in r²SCAN on this structure."], "on_the_method": {"known_error": "In our tests on ten ionic halides to which it gave 4 to 6 eV, HSE06 was 1.1 to 2.6 eV narrower than the measured band gap."}}, "run_times": {"this_property": ["HSE06 single point with band energies (12 atoms, 16 k-points, bands at 5 k-points): 17 s on 16 vCPUs (Intel Xeon).", "r²SCAN single point, 2 runs (12 atoms): 8 s (32 k-points) and 13 s (108 k-points) on 4 vCPUs (Intel Xeon).", "r²SCAN single point with band energies (12 atoms, 32 k-points, bands at 52 k-points): 7 s on 16 vCPUs (Intel Xeon).", "r²SCAN single point with band energies (12 atoms, 32 k-points, bands at 18 k-points): 13 s on 4 vCPUs (Intel Xeon).", "r²SCAN+SOC single point with band energies (12 atoms, 32 k-points, with a search for the band edges over many further k-points): 12 s on 16 vCPUs (Intel Xeon).", "Together these used 12 vCPU-minutes.", "Of these, the runs added for a study of the band edges with spin–orbit coupling (methods run: r²SCAN, r²SCAN+SOC) used 7.3 vCPU-minutes.", "A calculation may also rest on runs that weren't added for it."]}}